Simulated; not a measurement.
{"formula": "MgInAlTe4", "space_group": "I-4", "property": "Raman spectrum", "method": {"name": "harmonic modes at Γ, from force constants by displacements in r²SCAN+rVV10, and Born charges and Raman tensors by perturbation theory in r²SCAN, with Placzek's formula for a powder's areas at 532 nm and 300 K, off resonance", "program": "The DFT code, with our own scripts for the modes, their symmetries and their areas", "known_error": "In our tests on 40 insulators, half of 110 measured Raman lines were met within 1.4%, and nine in ten within 7%; the line of largest area was the one that is measured strongest in 8 of 10 crystals (whose spectra we took from memory), and no efficiency was set against a measured one."}, "notes": ["Strongest means of largest area. Widths aren't calculated, and a narrow line may stand taller.", "Only a few kinds of bond are examined in naming a mode's motion, so it may also stretch others.", "Stability away from Γ wasn't calculated.", "The values leave out spin–orbit coupling.", "The remaining notes are on the crystal's structure and ground state.", "The gap in r²SCAN+rVV10 is typically 20 to 30% too narrow, by our tests.", "With spin–orbit coupling a gap in r²SCAN+rVV10 is usually too narrow, so it needn't be nearer the real one than the gap without."], "caution": "Some of these results are doubtful; see the notes after them.", "values": {"lines_allowed_by_symmetry": 13, "strongest_line_cm-1": 96, "strongest_line_percent_of_area": 55, "strongest_line_efficiency_1e-9_per_cm_per_sr": 7900, "total_efficiency_1e-9_per_cm_per_sr": 14000, "lines": [{"frequency_cm-1": 56, "symmetry": "E", "area_percent_of_strongest": 3, "kinetic_energy_and_motion": "Te 77%"}, {"frequency_cm-1": 76, "symmetry": "E", "area_percent_of_strongest": 16, "kinetic_energy_and_motion": "Te 81%"}, {"frequency_cm-1": 76, "symmetry": "B", "area_percent_of_strongest": 13, "kinetic_energy_and_motion": "Te 66%, In 31%"}, {"frequency_cm-1": 85, "symmetry": "B", "area_percent_of_strongest": 9, "kinetic_energy_and_motion": "Te 78%"}, {"frequency_cm-1": 96, "symmetry": "A", "area_percent_of_strongest": 100, "kinetic_energy_and_motion": "Te 100%"}, {"frequency_cm-1": 125, "symmetry": "A", "area_percent_of_strongest": 26, "kinetic_energy_and_motion": "Te 100%"}, {"frequency_cm-1": 140, "symmetry": "A", "area_percent_of_strongest": 5, "kinetic_energy_and_motion": "Te 100%"}, {"frequency_cm-1": 156, "symmetry": "B", "area_percent_of_strongest": 9, "kinetic_energy_and_motion": "Te 55%, In 45%"}, {"frequency_cm-1": 169, "symmetry": "E", "area_percent_of_strongest": "<1", "kinetic_energy_and_motion": "In 56%, Te 44%"}, {"frequency_cm-1": 239, "symmetry": "E", "area_percent_of_strongest": "<1", "kinetic_energy_and_motion": "Mg 86%; stretches Mg–Te"}, {"frequency_cm-1": 244, "symmetry": "B", "area_percent_of_strongest": "<1", "kinetic_energy_and_motion": "Mg 78%, Te 18%; stretches Mg–Te"}, {"frequency_cm-1": 298, "symmetry": "E", "area_percent_of_strongest": "<1", "kinetic_energy_and_motion": "Al 87%; stretches Al–Te"}, {"frequency_cm-1": 323, "symmetry": "B", "area_percent_of_strongest": "<1", "kinetic_energy_and_motion": "Al 84%; stretches Al–Te"}], "optical_modes_by_where_symmetry_allows_them": {"Raman": "3A", "Raman and infrared": "5B + 5E"}, "mean_electronic_permittivity": 7.07}, "structure": {"cell": {"a": 6.198, "c": 12.212}, "sites": [["Mg", "2a", 0, 0, 0], ["In", "2c", 0, 0.5, 0.25], ["Al", "2b", 0, 0, 0.5], ["Te", "8g", 0.2144, 0.2608, 0.6303]], "relaxed_in": "r²SCAN+rVV10", "starting_structure": "a calculated one, made by putting other elements into a structure from the Materials Project or the Crystallography Open Database and relaxing it with the learned potential PET-OMat"}, "ground_state": {"method": "r²SCAN+rVV10", "program": "dft", "energy_above_hull_meV_per_atom": 0, "magnetic_order": "none"}, "notes_on_the_results": {"notes": ["In the vibration at 96 cm⁻¹, with the largest move of an atom taken as 0.1 Å, the first-order changes of length include +0.02 Å for Al–Te (2.63 Å long), +0.05 Å for Mg–Te (2.80 Å long) and +0.04 Å for In–Te (2.81 Å long).", "With a least direct gap of only 2.00 eV in r²SCAN+rVV10, the Raman strengths are rough, and in our test a gap of 1.2 eV gave ZnO the wrong strongest line. They grow fast as a gap narrows, so any error in the gap shows in them, and a laser of 2.33 eV that is near the real gap, or above it, gives other strengths, by resonance.", "Polar modes are given at their transverse frequencies, with only the Raman area that is scattered within about 15 cm⁻¹ of those. Their longitudinal and oblique waves scatter at other frequencies, up to 341 cm⁻¹, and are left out of the lines, the total and the shares."]}, "run_times": {"this_property": ["r²SCAN+rVV10 finite-difference Γ-point phonons with their ground state (7 atoms, 75 k-points): 65 s on 16 vCPUs (Intel Xeon).", "r²SCAN DFPT permittivity and Born charges with their ground state (7 atoms, 75 k-points, 7×7×7 k-mesh for the density and further k-points of its own for the field's response): 62 s on 16 vCPUs (AMD EPYC).", "r²SCAN DFPT Raman tensors and χ⁽²⁾ with their ground state (7 atoms, 4×4×4 k-mesh, 6×6×6 k-mesh for the density and further k-points of its own for the field's response): 2.2 min on 16 vCPUs (Intel Xeon).", "Together these used 69 vCPU-minutes."]}}